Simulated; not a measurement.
{"formula": "WMo5", "space_group": "C2/m", "property": "plasma frequency and Fermi velocity", "method": {"name": "r²SCAN", "program": "The DFT code and BoltzTraP2 26.3.1", "known_error": "In our tests on 28 metals, its plasma frequencies missed the measured ones by 13% in the median and were mostly too high, most of all in the magnets Fe and FeSn, at 1.7 and 2.6 times the measured."}, "notes": ["BoltzTraP2 interpolated the bands from 4606 irreducible k-points. The sums over the Fermi surface are at 300 K, without spin–orbit coupling. The plasma frequency is Drude's, unscreened. All electrons are taken to have one mean free path λ, which isn't calculated. Correlations that make electrons heavier are left out."], "structure": {"cell": {"a": 9.973, "b": 3.153, "c": 6.307, "beta": 108.43}, "sites": [["W", "2a", 0, 0, 0], ["Mo", "2c", 0, 0, 0.5], ["Mo", "4i", 0.333, 0, 0.1667], ["Mo", "4i", 0.3336, 0, 0.6666]], "relaxed_in": "r²SCAN", "starting_structure": "a calculated one from the Alexandria database"}, "values": {"plasma_frequency_eV": 7.68, "rms_fermi_velocity_1e5_m_per_s": 8.25, "resistivity_times_mean_free_path_1e-16_ohm_m2": 7.32, "lowest_plasma_frequency_eV": 7.45, "highest_plasma_frequency_eV": 7.92, "resistivity_times_mean_free_path_along_best_axis_1e-16_ohm_m2": 6.74, "resistivity_times_mean_free_path_along_worst_axis_1e-16_ohm_m2": 7.78}, "ground_state": {"method": "r²SCAN", "program": "dft", "energy_above_hull_meV_per_atom": 6, "magnetic_order": "none"}, "notes_on_the_results": {"notes": ["The plasma frequency is 7.92 eV at 20° from the normal to the bc plane, 7.65 along b and 7.45 at 20° from c, with a root mean square of 7.68. On their own k-mesh, these sums have 0.52 states per eV and atom at the Fermi level.", "The resistivity times λ is 6.74 × 10⁻¹⁶ Ω m² at 14° from the normal to the bc plane, 7.51 along b and 7.78 at 14° from c, with a harmonic mean of 7.32."]}, "run_times": {"this_property": ["r²SCAN single point with band energies, 10 runs (6 atoms, 540 k-points): from 6 s (bands at 262 k-points) to 25 s (bands at 1,536 k-points) on 16 vCPUs, summing to 1.8 min.", "BoltzTraP2, band interpolation and Boltzmann transport, 3 runs (6 atoms, 10 bands): from 14 s (262 irreducible k-points) to 21 s (1,690 irreducible k-points) on 4 vCPUs (AMD EPYC), summing to 52 s.", "BoltzTraP2, band interpolation and Boltzmann transport (6 atoms, 10 bands, 4,606 irreducible k-points): 61 s on 32 vCPUs (Intel Xeon).", "Together these used 65 vCPU-minutes."]}}